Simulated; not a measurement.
{"formula": "Na3Ac2NpTe6", "space_group": "C2/m", "property": "magnetic ground state among collinear orders", "method": {"name": "r²SCAN+rVV10", "program": "dft", "known_error": "On compounds of Ce, Yb and the actinides in our tests, it told rightly whether a magnet has a net moment or is an antiferromagnet in 29 of 41, and gave moments to 30 of 43 that have no magnetic order."}, "notes": ["The moments are spins alone, and a site's is that within a sphere whose radius is about 0.4 of its atom's shortest bond.", "The values with spin–orbit coupling rest on a further run, with no atom moved and the spins started along c. All the others leave it out. A small change in an actinide's spin doesn't show that the coupling matters little.", "A partly filled 5f shell has several states in r²SCAN, and a calculation can end in one that is up to 0.1 eV per atom above the lowest, with another gap and another ranking of the magnetic orders.", "The moments on neptunium are the spins alone, without the orbital moment, which opposes the spin and is usually as large or larger. The real moments on neptunium, and their order, may be quite different, or they may vanish.", "With moments on an open 5f shell, the gap in r²SCAN+rVV10 was typically one to two thirds of HSE06's in our tests, both without spin–orbit coupling, which may narrow them.", "With spin–orbit coupling a gap in r²SCAN+rVV10 is usually too narrow, so it needn't be nearer the real one than the gap without."], "caution": "Some of these results are doubtful; see the notes after them.", "values": {"magnetic_order": "antiferromagnetic", "kind_of_order_is_decided_in_this_method": true, "net_moment_μB_per_formula_unit": 0.0, "site_moments_μB": {"Np": [3.86, -3.86]}, "with_spin_orbit": {"sizes_of_spin_moments_μB": {"Np": 3.72}}, "without_it_on_the_same_k_points": {"sizes_of_spin_moments_μB": {"Np": 3.86}}}, "structure": {"cell": {"a": 20.067, "b": 4.674, "c": 9.189, "beta": 101.76}, "sites": [["Na", "2a", 0, 0, 0], ["Na", "4i", 0.3325, 0, 0.666], ["Ac", "4i", 0.3348, 0, 0.17], ["Np", "2c", 0, 0, 0.5], ["Te", "4i", 0.1625, 0, 0.5748], ["Te", "4i", 0.1654, 0, 0.0864], ["Te", "4i", 0.4976, 0, 0.737]], "relaxed_in": "r²SCAN+rVV10", "starting_structure": "a calculated one from the Alexandria database"}, "ground_state": {"method": "r²SCAN+rVV10", "program": "dft", "energy_above_hull_meV_per_atom": 5}, "notes_on_the_results": {"notes": ["By their coarse meshes of k-points, the list's energies can be several meV off.", "Spins are opposed in all of the Np–Np pairs at 4.67 Å. The spins form alternating (1 1 −1) layers, 4.1 Å apart.", "This is the lowest state found from six collinear starts. The list's distances and energies, per Np, are from rougher runs with fewer k-points, on the structure relaxed from parallel spins. With the two compared states relaxed and with the full k-points, this state lies 8.3 meV per Np below parallel spins. The list leaves out further states, from +0.1 up.", "The ground state's band edges weren't searched for again with spin–orbit coupling, so its gap with that may be too wide."]}}